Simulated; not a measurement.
{"formula": "Zn5Se4S", "space_group": "R3m", "property": "spin–orbit splittings at the band edges", "method": {"name": "r²SCAN with spin–orbit coupling", "program": "dft", "known_error": "In our tests on 11 semiconductors with no atom heavier than tellurium, r²SCAN's split-off energies were typically 5% under the measured ones (in Carrier and Wei, arXiv:cond-mat/0403409), while its gaps are usually too narrow, and its spin splittings have had only one test against measurement (Sakano et al., arXiv:1205.3005)."}, "notes": ["The bands, and so the gap, were made self-consistent with spin–orbit coupling, with no atom moved.", "The remaining notes are on the crystal's structure and ground state.", "The gap in r²SCAN is typically 20 to 30% too narrow, by our tests."], "caution": "Some of these results are doubtful; see the notes after them.", "values": {"r²SCAN_gap_without_the_coupling_eV": 1.89, "r²SCAN_gap_with_the_coupling_eV": 1.78, "valence_top_at": "Γ", "conduction_bottom_at": "Γ", "valence_spin_splitting_meV": 0, "valence_spin_splitting_coefficient_α_eV_Å": "under 0.05", "conduction_spin_splitting_meV": 0, "conduction_spin_splitting_coefficient_α_eV_Å": "under 0.05"}, "measured": ["Measured on ZnS0.2Se0.8 (P63mc): band gap 2.84 eV (nanostructure, UV-vis absorption edge)."], "structure": {"cell": {"a": 3.967, "c": 48.601}, "sites": [["Zn", "3a", 0, 0, 0], ["Zn", "3a", 0, 0, 0.1978], ["Zn", "3a", 0, 0, 0.3956], ["Zn", "3a", 0, 0, 0.5988], ["Zn", "3a", 0, 0, 0.7968], ["Se", "3a", 0, 0, 0.1474], ["Se", "3a", 0, 0, 0.5484], ["Se", "3a", 0, 0, 0.7464], ["Se", "3a", 0, 0, 0.9494], ["S", "3a", 0, 0, 0.3476]], "relaxed_in": "r²SCAN", "starting_structure": "a calculated one from the Materials Project"}, "ground_state": {"method": "r²SCAN", "program": "dft", "energy_above_hull_meV_per_atom": 8, "magnetic_order": "none"}, "notes_on_the_results": {"notes": ["Without the coupling, the valence edge at Γ has three levels within 112 meV. With it, the second pair of levels there lies 83 meV lower than the first, and the third 285 meV lower. The closest fit to one threefold level has a split-off energy of 224 meV. That doesn't count as a value, since without the coupling another level lies only 172 meV beyond them, and may be among those pairs.", "Without the coupling, the conduction edge isn't a threefold level that lies clear of the other bands, so it gets no split-off energy.", "Spins at the valence edge: the band's two branches lie within 1 meV of each other. Near Γ they have no splitting that is linear in k, or one with a coefficient under 0.05 eV Å.", "Spins at the conduction edge: the band's two branches lie within 1 meV of each other. Near Γ they have no splitting that is linear in k, or one with a coefficient under 0.05 eV Å."]}, "run_times": {"this_property": ["r²SCAN+SOC single point with band energies (10 atoms, 49 k-points, with a search for the band edges): 1.9 min on 16 vCPUs (Intel Xeon)."]}}